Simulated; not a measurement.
{"formula": "Cs2S5", "space_group": "P2_12_12_1", "property": "dielectric response", "method": {"name": "r²SCAN perturbation theory for the field, and r²SCAN+rVV10 finite displacements for the vibrations, at 0 K", "program": "dft", "known_error": "In our tests against measurements, in r²SCAN, electronic permittivities of main-group and closed-shell compounds were typically 4% too high (65 crystals), and static ones under 20 were 4% off (85, mostly measured at room temperature)."}, "notes": ["The indices and the reflectance, at normal incidence, hold well below the gap and above the vibrations, and the polarisability is by Clausius and Mossotti's relation. A single permittivity is a mean over directions, and the single index and the reflectance follow from the mean electronic permittivity. The principal indices are listed lowest first, and the birefringence is their spread.", "Tensors have x along a and y in the plane of a and b, and a Born tensor is that of the atom at its site's listed position, with a row for each direction of the field. An element's sites are numbered in the structure's order.", "The listed frequencies are harmonic, at Γ and transverse, with each degenerate set given once. Stability away from Γ wasn't calculated.", "The static permittivity is for a cell that keeps its shape, so it leaves out any part from a piezoelectric strain.", "The remaining notes are on the crystal's structure and ground state.", "The gap in r²SCAN+rVV10 is typically 20 to 30% too narrow, by our tests."], "caution": "Some of these results are doubtful; see the notes after them.", "values": {"static_permittivity": 6.07, "electronic_permittivity": 3.79, "ionic_permittivity": 2.28, "refractive_index": 1.95, "principal_refractive_indices": [1.892, 1.913, 2.03], "birefringence": 0.138, "reflectance_below_the_gap": 0.103, "electronic_polarisability_Å3_per_formula_unit": 25.1, "static_permittivity_tensor": [[6.24, 0, 0], [0, 6.22, 0], [0, 0, 5.74]], "electronic_permittivity_tensor": [[4.12, 0, 0], [0, 3.58, 0], [0, 0, 3.66]], "born_charges_e": [{"site": "Cs1", "mean": 1.36, "tensor": [[1.19, 0.12, -0.09], [0.13, 1.39, -0.21], [0.09, -0.03, 1.51]]}, {"site": "Cs2", "mean": 1.28, "tensor": [[1.35, 0.07, -0.04], [-0.02, 1.29, 0.18], [0, 0.05, 1.19]]}, {"site": "S1", "mean": -1.14, "tensor": [[-1.57, 0.25, 0.06], [-0.54, -0.82, 0.02], [-0.07, 0.03, -1.03]]}, {"site": "S2", "mean": -0.07, "tensor": [[-0.3, -0.33, 0.04], [-0.36, 0.49, 0.15], [0.01, 0.13, -0.4]]}, {"site": "S3", "mean": -0.06, "tensor": [[-0.06, 0.53, -0.51], [-0.18, -0.74, 0.22], [-0.61, 0, 0.63]]}, {"site": "S4", "mean": -1.23, "tensor": [[-1.3, 0.17, 0.47], [-0.3, -0.86, 0.42], [0.38, -0.21, -1.53]]}, {"site": "S5", "mean": -0.14, "tensor": [[0.7, 0.32, -0.11], [-0.18, -0.75, 0.2], [0.12, -0.34, -0.37]]}], "infrared_active_frequencies_cm-1": [16, 34, 35, 37, 39, 41, 42, 44, 44, 49, 51, 51, 57, 57, 61, 61, 62, 62, 65, 71, 72, 75, 79, 84, 103, 107, 107, 115, 116, 117, 122, 124, 124, 133, 136, 138, 143, 143, 147, 170, 171, 174, 248, 249, 250, 262, 264, 265, 368, 369, 369, 409, 409, 409, 497, 497, 500, 508, 511, 512], "permittivity_that_each_adds": [0.0, 0.21, 0.0, 0.14, 0.0, 0.0, 0.0, 0.02, 0.04, 0.01, 0.04, 0.03, 0.04, 0.01, 0.03, 0.03, 0.11, 0.04, 0.01, 0.02, 0.08, 0.27, 0.15, 0.01, 0.01, 0.04, 0.19, 0.1, 0.02, 0.01, 0.12, 0.09, 0.02, 0.1, 0.05, 0.01, 0.05, 0.04, 0.0, 0.0, 0.02, 0.0, 0.0, 0.02, 0.0, 0.0, 0.0, 0.01, 0.0, 0.01, 0.0, 0.0, 0.0, 0.0, 0.01, 0.04, 0.0, 0.01, 0.0, 0.0], "other_optical_frequencies_cm-1": [17, 29, 39, 46, 51, 54, 64, 68, 77, 103, 114, 121, 137, 142, 171, 246, 262, 370, 408, 497, 512], "highest_polar_longitudinal_frequency_cm-1": 512}, "structure": {"cell": {"a": 6.741, "b": 7.165, "c": 18.106}, "sites": [["Cs", "4a", 0.075, 0.2375, 0.1611], ["Cs", "4a", 0.1058, 0.0762, 0.5184], ["S", "4a", 0.0473, 0.7315, 0.1556], ["S", "4a", 0.0664, 0.8968, 0.8094], ["S", "4a", 0.0705, 0.1236, 0.8817], ["S", "4a", 0.0893, 0.5738, 0.5243], ["S", "4a", 0.2564, 0.6892, 0.8493]], "relaxed_in": "r²SCAN+rVV10", "starting_structure": "a measured one from the Crystallography Open Database"}, "ground_state": {"method": "r²SCAN+rVV10", "program": "dft", "energy_above_hull_meV_per_atom": 0, "magnetic_order": "none"}, "notes_on_the_results": {"notes": ["Of the 2.28 that the ions add to the mean permittivity, 0.27 comes from the vibration at 75 cm⁻¹ (kinetic energy 78% S and 22% Cs), 0.21 from that at 34 cm⁻¹ (57% S and 43% Cs) and 0.19 from that at 107 cm⁻¹ (82% S and 18% Cs). The polar vibrations' mean frequency, weighted by what each adds and taken over inverse squares, is 63 cm⁻¹.", "The lowest optical vibration's kinetic energy is 72% Cs and 28% S, and the highest one's 100% S.", "The lowest frequency is too near zero to tell whether the crystal would distort, since for such a vibration a real one under 20 cm⁻¹ can't be told from an imaginary one.", "The remaining notes are on the crystal's structure and ground state.", "Learned potentials relaxed some other structures of this formula and put them higher, and DFT didn't calculate them, so one may still be lower."]}, "run_times": {"this_property": ["r²SCAN+rVV10 finite-difference Γ-point phonons with their ground state (28 atoms, 18 k-points): 13 s on one H100 GPU.", "r²SCAN DFPT permittivity and Born charges with their ground state (28 atoms, 18 k-points, further k-points of its own for the field's response): 3.5 min on 4 vCPUs (AMD EPYC 9R14).", "Together these used 14 vCPU-minutes and 13 s of an H100."]}}